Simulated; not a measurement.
{"film": "amorphous Ga–Zn oxide (Ga:Zn = 1:1)", "defect": "a proton", "series": "Protons in whole cells of amorphous In–Ga–Zn oxides, from film to film", "method": "Plane-wave PAW DFT in our DFT code, at the one k-point (¼, ¼, ¼) and at the film's own fixed lattice. r²SCAN found the structures, with the middle of a smooth cutoff at 330 eV in the searches and then at 540 eV. HSE06, DD-PBE0 and HISS are single points at those structures, at 510 eV. DD-PBE0 has 1/ε∞ = 0.306 of exact exchange, by the film's calculated ε∞, and HISS is a double range-separated hybrid. An even number of electrons was relaxed without spin, and then tested for a lower magnetic state in r²SCAN, but not in the hybrids. \"HSE06, relaxed\" has each structure converged again in HSE06. The search alone was at the k-point (½, ½, ½). A site is named by the metals about its O in the perfect film. The proton was relaxed from three starts on every O, and from more on the lower ones, with no anneal of the film. The hydride was relaxed in holes throughout the cell, and again about the lowest. A minimum or a hop wasn't kept if its atoms that move over 0.5 Å are 20 or more, and form a chain across the cell, and so join their own images. A glass can relax for good when it's disturbed. So at low or limiting minima the defect was undone and the film relaxed, and any gain of over 0.05 eV was added back there, and at each minimum that is nearer to that film than to the first. That test can miss a gain, so a low site may still owe some of its depth to one. It can also find a gain that a form hadn't taken, which puts that form too high. H⁻ was also searched at a few single sites of the same cell, at (¼, ¼, ¼) and with its hops. The lowest of those forms count too where, after tests for a chain and for a gain, they lie clearly under the others in r²SCAN or in a hybrid's single point. At −1, H was also searched throughout the cell as a hydroxyl beside two electrons that metals trap, mostly by drawing two metals together as the O between them made way. That search was at (¼, ¼, ¼), and passed over any form whose undoing left the glass itself lower. Each such form has its own correction for images. It had no hops, so how fast it arises is unknown. Hops between those minima were then tried in rounds, the likeliest to carry the flow first, by nudged elastic bands or from guessed saddles, and each saddle was converged and relaxed down both sides. It gets the lesser of their gains, and lies no lower than either. A converged elastic band also joins its own ends, at its top, and a low one that failed to was run longer, with twice the images. A band can step over a narrow saddle or a gain, or pass through a minimum or a hop that spans the cell, and so may join its ends too low. The search paired only minima whose O lie within 3.5 Å in the perfect film, and tried at most two hops between two O. But the film can shift two O together, so a last stage also allowed pairs whose O lie further apart, and any hop that was guessed to be low. It tried those that were likely to lower the way across, in up to six rounds. The long-range barrier is the top of the lowest way that was found from a site to its own periodic image, over the cell's lowest site, without the zero-point energy. The diffusivity D is that of one defect in equilibrium on the whole periodic network, as the mean of three axes. The search aims at the lowest way in any direction, so D is often that of one channel, which repeats from cell to cell. Rates are from harmonic transition-state theory with quantum modes and no thermal expansion, times Skodje and Truhlar's tunnelling factor for a parabolic barrier. A prefactor is one saddle's rate divided by exp(−barrier/kT), so it includes the zero-point energy, which the barrier leaves out. Every method's rate has r²SCAN's prefactor, in which any other mode within 15 cm⁻¹ of zero counts as 15. The modes are the whole cell's, at the search's settings. A site's share of the time includes its vibrations' free energy, and a rate from the lowest site counts only for that site's share. Only the sites and saddles that matter most were converged at 540 eV, and have their own hybrids and modes. The rest keep the search's energies, moved as those moved on average, though a hybrid can reorder them by a few tenths of an eV. A linear fit of ours, of the hybrids' energies to interatomic distances, then picked any further minima of charge +1 that a hybrid might put under the lowest, and up to three of those were converged too. One was passed over if it lay in another relaxed film, or if its own or a neighbour's undoing showed a gain in r²SCAN, or by that fit one of over half its depth in a hybrid. No value is the fit's. It also picked saddles to converge, where their assumed heights made a hybrid's way across seem too low or too high. A step's free energy is never taken as lower than that of either end. Where unconverged minima more than halved D in that way, the weightiest were converged too. A missed hop would make D too low, and a missed deeper site too high. A real film also has rarer and deeper sites than one cell, and other defects that trap, so fewer defects should move more slowly there. A formation energy has the Fermi level at the same method's conduction edge, with the atoms at rest, counts O from ½O₂ and H from ½H₂, and has Kumagai and Oba's correction for a charge's images, as the mean over the cell's converged structures at that charge. The level is the Fermi level at which the lowest forms that were found at the two charges tie, wherever they lie in the cell. It's counted from that edge, so one in the gap is negative. D at the edge is for the Fermi level at the conduction edge, if the proton freely becomes the cell's lowest hydride or, where that was searched, its lowest hydroxyl beside two trapped electrons, which are assumed not to move. It counts H's own three modes in each. A hydride can in fact hop, which may raise it by several decades where the (+1/−1) level is in the gap, while a lower form at −1 would lower it. In, Ga and Zn count as bonded to O within 2.65, 2.35 and 2.5 Å, and to H within 2.45, 2.2 and 2.25. A bond to O is broken or made if it passes that by 0.15 Å on both sides.", "film's_making": "The film is modelled by 8 cubic, periodic and stoichiometric cells of 162 atoms, with no surface and no hydrogen of their own. A learned potential cooled each from a melt, at 10 K/ps from 1,900 to 700 K, at no pressure. r²SCAN relaxed the cells to zero pressure, though a cube keeps a shear stress of about 1 GPa, and aged them: it put a vacancy (neutral, and +2) or a proton at each O, or a hydride beside each metal atom, relaxed, undid that and relaxed again, and kept any form that was over 0.04 eV lower with no O–O or metal–metal bond. A wider search can still find lower ones. A sputtered or ALD film isn't made so, and its structure may differ.", "known_errors": "In six cells of different compositions, r²SCAN's search went on with more starts at every O and about 70% more hops, but within its limits on which minima it pairs. That moved the barrier by at most 0.04 eV (3%), and D at 300 °C by at most 0.4 of a decade. An anneal by a learned potential, of 32 ps at up to 900 K, then led to a deeper site in two, by 0.12 and 0.18 eV (9 and 15% of the barrier, and about a decade in D), or in all six, by up to 0.5, if changes that span the cell count. In 14 cells the lowest site and the two weightiest saddles were converged again in a cell eight times as large, in r²SCAN at the lower cutoff and with no new search. The heights of 27 saddles moved by 0.12 eV (root mean square; 9% of the mean barrier), and by up to 0.3, while 1 didn't converge. None of those cells was of lowered density. Some of a site's depth in a hybrid may be a gain of the film's that r²SCAN lacks. The remaining tests were of single hops in such films. At the full cutoff and with opposite finite differences, 12 hops' r²SCAN prefactors moved by 0.08 of a decade (root mean square; 20%), but the harmonic approximation itself wasn't tested. At the same structures, 31 r²SCAN barriers differed in VASP by 0.05 eV (root mean square; 6%). Against the RPA at the same structures, 36 barriers of defects with H were on average 12% lower in r²SCAN, and 7 to 8% in HSE06 and DD-PBE0, while HISS's scattered by 12%. For 24 of bare vacancies, the root mean square difference was 5% in HSE06 and DD-PBE0, 10% in r²SCAN and 14% in HISS.", "lab_check": "For H⁺ in crystalline In₂O₃, HSE06's diffusivity at 450 °C was 6 times the measured one, within our bar of 30 times, but its activation energy was 44% (0.21 eV) too high, which misses our bar of 25%. In amorphous InGaZnO₄, HSE06's diffusivity (a geometric mean of eight cells) was off from four measured ones by a factor of 12 (from the logarithms' root mean square), within the bar of 30, being about 12 times too low at 100 °C and 19 times too high at 400. Its activation energy was 54% (0.44 eV) over the slope through those four, which misses the bar of 25%, and the other methods' were 46 to 68% over. The search was widened after the first comparison, in which HSE06 had a factor of 14 and 61%. The four are from one study, by way of a later paper's figure, of films rich in H whose ratio we took to be 1:1:1, and don't lie on one line: deuterium's slope up to 200 °C is 0.89 eV, and H's from 300 °C is 1.29. In crystalline ZnO, where we set no bar as measured slopes disagree, HSE06's diffusivity at 300 °C was about 85 times two measured ones, which traps may lower. Models of films' anneals and transistors' drift that were built on like calculations have missed their tests against measurements.", "cell": {"name": "cell 5", "atoms": "Ga36 Zn36 O90", "side_Å": 12.7, "film's_density_g/cm³": 5.17, "defects_per_cm³": "5e+20"}, "search": "408 relaxations and 472 tried hops (22 of them in the last stage) gave 388 minima and 337 saddles that were kept. Of those, 8 sites and 19 tops were converged at 540 eV and kept, which in r²SCAN at 300 °C have 83% of the defect's time and 75% of the resistance. The main ones are given.", "lowest_sites": [{"site": "O 121 (GaZn2)", "hydrogen": [{"nearest_O_Å": 0.966, "next_O_Å": 2.48, "between_those_O_Å": 3.17, "nearest_O's_metals": "Ga at 1.87 Å (4 O), Zn at 2.00 Å (4 O)", "Bader_charge_e": 0.6}], "film's_change": {"furthest_move": "Zn by 1.67 Å", "move_over_0.5_Å": "2 Zn, 1 Ga and 2 O", "bonds_broken": "2 Ga–O and 2 Zn–O", "bonds_made": "1 Ga–O and 4 Zn–O"}, "over_the_lowest_eV": {"r²SCAN": 0.0, "HSE06": 0.0, "DD-PBE0": 0.0, "HISS": 0.0, "HSE06, relaxed": 0.0}, "share_of_the_defect's_time_in_r²SCAN": {"100 °C": "26%", "400 °C": "8%"}}, {"site": "O 121 (GaZn2)", "hydrogen": [{"nearest_O_Å": 0.961, "next_O_Å": 2.82, "between_those_O_Å": 3.22, "nearest_O's_metals": "Ga at 1.86 Å (4 O), Zn at 1.98 Å (4 O)", "Bader_charge_e": 0.6}], "film's_change": {"furthest_move": "Zn by 1.72 Å", "move_over_0.5_Å": "2 Zn, 1 Ga and 1 O", "bonds_broken": "1 Ga–O and 2 Zn–O", "bonds_made": "1 Ga–O and 4 Zn–O"}, "over_the_lowest_eV": {"r²SCAN": 0.05, "HSE06": 0.07, "DD-PBE0": 0.07, "HISS": 0.09, "HSE06, relaxed": 0.0}, "share_of_the_defect's_time_in_r²SCAN": {"100 °C": "26%", "400 °C": "15%"}, "notes": ["Converging it again in HSE06 moved an atom by 0.9 Å, to the same structure as another site, so the two count once in relaxed HSE06."]}], "lowest_way_across_in_r²SCAN": {"steps": 18, "sites": "O 76 (GaZn2), O 132 (Ga2Zn), O 93 (Zn3), O 96 (GaZn2), O 159 (GaZn2), O 133 (GaZn2), O 76 (GaZn2)"}, "limiting_steps": [{"step": "the proton moves to another O", "top": "a saddle", "sites": ["Ga2Zn2", "GaZn3"], "H_moves_Å": 2.1, "film's_change": {"furthest_move": "O by 0.49 Å", "bonds_made": "1 Zn–O"}, "hydrogen": [{"nearest_O_Å": 1.233, "next_O_Å": 1.24, "between_those_O_Å": 2.4, "nearest_O's_metals": "Ga at 1.84 Å (5 O), Zn at 1.89 Å (4 O)", "Bader_charge_e": 0.6}], "atoms_within_3.5_Å_of_the_moving_H_xyz": "H 0.00 0.00 0.00; O -0.99 0.21 0.70; O 0.89 0.38 -0.78; Ga -0.78 1.87 -0.07; Zn -0.18 0.37 -2.59; O -1.57 1.40 -1.68; Zn 2.16 1.79 0.00; Zn -2.79 -0.23 0.31; Zn 2.25 -0.84 -1.47; O 1.40 -2.40 -0.47; Zn 1.13 -2.30 1.48; O 0.66 2.86 0.52; O -0.74 -2.13 2.23; Zn -0.05 -2.87 -1.76; O 0.32 -1.40 -3.15", "imaginary_wavenumber_cm⁻¹": 1133, "over_the_lowest_site_eV": {"r²SCAN": 1.14, "HSE06": 1.12, "DD-PBE0": 1.14, "HISS": 1.16, "HSE06, relaxed": 1.12}, "prefactor_from_r²SCAN's_lowest_site_THz": {"100 °C": 1200.0, "200 °C": 460.0, "300 °C": 260.0, "400 °C": 180.0}, "share_of_the_network's_resistance_in_r²SCAN": {"100 °C": "31%", "400 °C": "14%"}}, {"step": "the film rearranges about the defect", "top": "a saddle", "sites": ["GaZn2"], "H_moves_Å": 0.62, "film's_change": {"furthest_move": "Zn by 1.56 Å", "move_over_0.5_Å": "2 Zn, 3 O and 1 Ga", "bonds_broken": "1 Ga–O and 2 Zn–O", "bonds_made": "3 Zn–O"}, "hydrogen": [{"nearest_O_Å": 0.976, "next_O_Å": 2.46, "between_those_O_Å": 3.3, "nearest_O's_metals": "Ga at 1.93 Å (5 O), Zn at 1.99 Å (3 O), Zn at 2.32 Å (4 O)", "Bader_charge_e": 0.59}], "atoms_within_3.5_Å_of_the_moving_H_xyz": "H 0.00 0.00 0.00; O -0.34 0.18 -0.90; Zn -2.24 -0.03 -0.33; Ga 0.56 -1.16 -1.95; O 2.01 0.11 1.42; O -0.90 -1.24 1.96; Zn 1.12 1.96 -1.12; O 1.47 -2.06 -0.58; O 2.18 0.35 -1.51; Ga 2.68 -0.72 -0.03; O -2.24 1.25 1.06; Zn 0.95 -1.14 2.47; O 1.28 2.77 0.61; Ga 1.66 1.79 2.12; Ga -2.11 0.05 2.51; O -2.94 -1.71 -0.53", "imaginary_wavenumber_cm⁻¹": 51, "over_the_lowest_site_eV": {"r²SCAN": 1.03, "HSE06": 1.01, "DD-PBE0": 1.02, "HISS": 1.01, "HSE06, relaxed": 1.01}, "prefactor_from_r²SCAN's_lowest_site_THz": {"100 °C": 20.0, "200 °C": 23.0, "300 °C": 25.0, "400 °C": 25.0}, "share_of_the_network's_resistance_in_r²SCAN": {"100 °C": "17%", "400 °C": "10%"}, "sets_the_barrier_in": ["r²SCAN"]}, {"step": "the proton turns on its O", "top": "a saddle", "sites": ["GaZn2"], "H_moves_Å": 2.2, "film's_change": {"furthest_move": "O by 0.42 Å"}, "hydrogen": [{"nearest_O_Å": 0.966, "next_O_Å": 2.46, "between_those_O_Å": 3.08, "nearest_O's_metals": "Ga at 1.89 Å (4 O), Zn at 2.02 Å (4 O)", "Bader_charge_e": 0.55}], "atoms_within_3.5_Å_of_the_moving_H_xyz": "H 0.00 0.00 0.00; O -0.14 0.94 -0.17; Zn -0.68 0.67 -2.10; Zn 1.98 -0.10 1.30; Ga -1.45 1.62 1.02; O 0.42 -0.86 2.27; O -0.17 -1.19 -2.26; Ga -1.23 -1.49 1.78; O -2.31 0.02 1.45; O -1.33 -2.49 0.24; O 2.70 -1.01 -0.33; Zn 1.73 -1.61 -1.97; O -2.73 0.03 -1.66; O 2.35 1.78 1.33; Ga -2.62 -1.71 -0.93", "imaginary_wavenumber_cm⁻¹": 54, "over_the_lowest_site_eV": {"r²SCAN": 0.91, "HSE06": 0.97, "DD-PBE0": 1.0, "HISS": 1.04, "HSE06, relaxed": 0.97}, "prefactor_from_r²SCAN's_lowest_site_THz": {"100 °C": 22.0, "200 °C": 22.0, "300 °C": 23.0, "400 °C": 23.0}, "share_of_the_network's_resistance_in_r²SCAN": {"100 °C": "4%", "400 °C": "13%"}}, {"step": "the proton moves to another O", "top": "a saddle", "sites": ["Zn3", "GaZn2"], "H_moves_Å": 1.87, "film's_change": {"furthest_move": "Zn by 0.38 Å"}, "hydrogen": [{"nearest_O_Å": 1.235, "next_O_Å": 1.24, "between_those_O_Å": 2.41, "nearest_O's_metals": "Ga at 1.89 Å (4 O), Zn at 2.05 Å (4 O), Zn at 2.14 Å (4 O)", "Bader_charge_e": 0.61}], "atoms_within_3.5_Å_of_the_moving_H_xyz": "H 0.00 0.00 0.00; O 0.21 0.95 0.76; O 0.21 -0.67 -1.02; Zn 0.77 1.39 -1.25; Zn 1.97 -1.45 -0.81; Zn 1.81 0.44 1.93; O -1.06 -2.13 1.33; O -2.68 0.27 -0.50; Ga -1.05 1.83 1.86; Ga -2.46 -1.40 0.26; Zn -0.31 -0.92 -2.89; O 2.96 -0.68 0.73; O 2.54 0.72 -1.78; Ga -0.91 -1.12 2.86; O -2.02 0.35 2.49; O -0.38 2.78 -1.84; O 0.75 -0.52 3.33", "imaginary_wavenumber_cm⁻¹": 1122, "over_the_lowest_site_eV": {"r²SCAN": 1.0, "HSE06": 1.02, "DD-PBE0": 1.07, "HISS": 1.11, "HSE06, relaxed": 1.03}, "prefactor_from_r²SCAN's_lowest_site_THz": {"100 °C": 3600.0, "200 °C": 1200.0, "300 °C": 600.0, "400 °C": 390.0}, "share_of_the_network's_resistance_in_r²SCAN": {"100 °C": "0%", "400 °C": "2%"}, "sets_the_barrier_in": ["HSE06", "DD-PBE0", "HISS", "HSE06, relaxed"]}], "long-range_barrier_eV": {"r²SCAN": 1.03, "HSE06": 1.02, "DD-PBE0": 1.07, "HISS": 1.11, "HSE06, relaxed": 1.03}, "its_range_across_methods": {"eV": 0.09, "percent_of_their_mean": 8}, "that_barrier_plus_the_lowest_site's_formation_energy_eV": {"r²SCAN": 0.46, "HSE06": 0.71, "DD-PBE0": 1.25, "HISS": 1.13, "HSE06, relaxed": 0.73}, "level_(+1/−1)_between_the_lowest_forms,_with_H⁻_alone_at_−1,_from_the_conduction_edge_eV": {"r²SCAN": 0.41, "HSE06": 0.17, "DD-PBE0": -0.35, "HISS": -0.21, "HSE06, relaxed": 0.15}, "that_level_with_the_lower_of_H⁻_and_a_hydroxyl_beside_two_trapped_electrons_eV": {"r²SCAN": 0.36, "HSE06": 0.08, "DD-PBE0": -0.43, "HISS": -0.25, "HSE06, relaxed": 0.06}, "methods_agree_on_that_one's_sign": false, "diffusivity": {"100 °C": {"log10_of_D_in_cm²/s": {"HSE06": -15.0, "DD-PBE0": -15.2, "HISS": -15.4, "HSE06, relaxed": -15.0}, "range_in_decades": 0.6, "log10_of_D_at_the_edge": {"HSE06": -15.0, "DD-PBE0": -26.4, "HISS": -22.1, "HSE06, relaxed": -15.0}, "proton's_over_deuteron's_in_r²SCAN": 1.8}, "200 °C": {"log10_of_D_in_cm²/s": {"r²SCAN": -12.1, "HSE06": -12.2, "DD-PBE0": -12.4, "HISS": -12.6, "HSE06, relaxed": -12.2}, "range_in_decades": 0.6, "log10_of_D_at_the_edge": {"r²SCAN": -12.1, "HSE06": -12.2, "DD-PBE0": -20.9, "HISS": -17.7, "HSE06, relaxed": -12.2}, "proton's_over_deuteron's_in_r²SCAN": 1.5}, "300 °C": {"log10_of_D_in_cm²/s": {"r²SCAN": -10.3, "DD-PBE0": -10.6, "HISS": -10.9}, "range_in_decades": 0.5, "log10_of_D_at_the_edge": {"r²SCAN": -10.3}, "proton's_over_deuteron's_in_r²SCAN": 1.4}, "400 °C": {"log10_of_D_in_cm²/s": {"r²SCAN": -9.2, "HSE06": -9.3, "DD-PBE0": -9.4, "HISS": -9.6, "HSE06, relaxed": -9.2}, "range_in_decades": 0.5, "log10_of_D_at_the_edge": {"r²SCAN": -9.2, "HSE06": -9.3, "DD-PBE0": -14.9, "HISS": -12.7, "HSE06, relaxed": -9.2}, "proton's_over_deuteron's_in_r²SCAN": 1.4}}, "Arrhenius_fit_of_D": {"activation_energy_eV": {"r²SCAN": 0.93, "HSE06": 0.95, "DD-PBE0": 0.96, "HISS": 0.96, "HSE06, relaxed": 0.96}, "log10_of_D0_in_cm²/s": {"r²SCAN": -2.1, "HSE06": -2.2, "DD-PBE0": -2.2, "HISS": -2.5, "HSE06, relaxed": -1.9}}, "notes": ["The defect was undone at 79 minima of charge +1, and gains of up to 0.05 eV were added back at 15 of all 388.", "At 1 of these sites and saddles the modes failed, or didn't suit a minimum or a saddle, so the others' stand in."], "run_times": ["rough r²SCAN relaxations of a search, in our DFT code, 81 runs (162 atoms): 32 to 553 s each on 4 vCPUs (AMD EPYC, Intel Xeon).", "rough r²SCAN searches for saddles, from guesses or nudged elastic bands, with their descents, in our DFT code, 442 runs (163 atoms): 61 to 3,766 s each on 4 vCPUs (AMD EPYC, Intel Xeon).", "rough r²SCAN searches for saddles, from guesses or nudged elastic bands, with their descents, in our DFT code, 22 runs (163 atoms): 51 to 521 s each on 8 vCPUs (AMD EPYC, Intel Xeon).", "rough r²SCAN relaxations of a search, in our DFT code, 4 runs (162 atoms): 61 to 103 s each on 8 vCPUs (AMD EPYC, Intel Xeon).", "r²SCAN relaxation and single point, in our DFT code, 8 runs (163 atoms): 156 to 585 s each on 8 vCPUs (AMD EPYC, Intel Xeon).", "single points in HSE06, DD-PBE0, HISS, with the search for lower states, in our DFT code, 27 runs (163 atoms): 38 to 65 s each on one H100.", "HSE06 relaxation and single point, in our DFT code, 8 runs (163 atoms): 24 to 33 s each on one H100.", "the whole cell's rough r²SCAN force constants, by finite differences, in our DFT code, 27 runs (163 atoms): 113 to 161 s each on one H100.", "r²SCAN saddle search and single point, in our DFT code, 19 runs (163 atoms): 174 to 576 s each on 8 vCPUs (AMD EPYC, Intel Xeon).", "HSE06 saddle search and single point, in our DFT code, 19 runs (163 atoms): 23 to 55 s each on one H100.", "the molecule H₂ in each method, in our DFT code (2 atoms): 50 s on one H200."]}